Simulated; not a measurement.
{"formula": "Sr2IrP", "space_group": "P2_1/m", "property": "electric field gradients and quadrupole couplings", "method": {"name": "r²SCAN+rVV10", "program": "dft", "known_error": "These runs use's own PAW data, which differ from the ground state's."}, "notes": ["The gradients are for atoms at rest. Vzz is the tensor's principal value of largest size. A coupling is the size of eQVzz/h, for the isotope's tabulated quadrupole moment Q (Stone, IAEA, INDC(NDS)-0833, 2021). A site's number counts its element's sites in the structure's order.", "Spin–orbit coupling is left out, which can move the gradients at and beside Ir. In our tests it moved some heavy elements' by next to nothing, and Bi's in Bi₂Se₃ by over half."], "caution": "Some of these results are doubtful; see the notes after them.", "structure": {"cell": {"a": 5.525, "b": 4.403, "c": 8.64, "beta": 99.78}, "sites": [["Sr", "2e", 0.2149, 0.25, 0.4208], ["Sr", "2e", 0.7322, 0.25, 0.9291], ["Ir", "2e", 0.1996, 0.25, 0.7653], ["P", "2e", 0.6906, 0.25, 0.2695]], "relaxed_in": "r²SCAN+rVV10", "starting_structure": "a calculated one from the Alexandria database"}, "values": {"sites": {"Sr1": {"Vzz_1e21_V_per_m2": -3.87, "asymmetry": 0.85, "isotope": "87Sr", "quadrupole_coupling_size_MHz": 28.6, "highest_NQR_line_MHz": 4.47}, "Sr2": {"Vzz_1e21_V_per_m2": 4.45, "asymmetry": 0.98, "isotope": "87Sr", "quadrupole_coupling_size_MHz": 32.8, "highest_NQR_line_MHz": 5.02}, "Ir": {"Vzz_1e21_V_per_m2": -53.0, "asymmetry": 0.1, "Vzz_axis": "along b", "isotope": "191Ir", "quadrupole_coupling_size_MHz": 1047, "highest_NQR_line_MHz": 524}, "P": {"Vzz_1e21_V_per_m2": -2.74, "asymmetry": 0.47}}}, "ground_state": {"method": "r²SCAN+rVV10", "program": "dft", "energy_above_hull_meV_per_atom": 112, "magnetic_order": "none"}, "notes_on_the_results": {"notes": ["By Löwdin's projections in the DFT code, Ir's d orbitals hold 8.23 electrons, and dxy + dx²−y² − (dxz + dyz)/2 − dz² is +0.31, with z along the axis of Vzz. These counts move charge from anions to cations, so they compare only between sites with like neighbours, and to about 0.03 electron. A positive imbalance makes Vzz more positive, but uneven p orbitals, which aren't counted, often outweigh it.", "The gradient at Ir is less sure than the known error says.", "At Sr1, Sr2 and P, a coarser mesh of k-points may change the gradient by up to a quarter, or by 0.04 × 10²¹ V/m² where it is small.", "Where the asymmetry is near 1, Vzz's sign and axis say little."]}, "run_times": {"this_property": ["r²SCAN+rVV10 single point with electric field gradients (8 atoms, 1,980 k-points): 32 s on 16 vCPUs (Intel Xeon).", "r²SCAN+rVV10 single point with electric field gradients on a coarser k-mesh as a check (8 atoms, 936 k-points): 41 s on 4 vCPUs (Intel Xeon).", "r²SCAN+rVV10 single point (8 atoms, 432 k-points): 15 s on 16 vCPUs (Intel Xeon).", "Together these used 15 vCPU-minutes."]}}